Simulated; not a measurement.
{"film": "amorphous In–Zn oxide (In:Zn = 1:3)", "defect": "an oxygen vacancy", "method": "Plane-wave PAW DFT in VASP 6.6.1, with the potentials In_d, Ga_d_GW, Zn, O and H, at 450 eV, in a periodic amorphous cell of about 72 metal atoms, made self-consistent at the one k-point (¼, ¼, ¼). Each run begins with a rough one in PBEsol, which in a charged cell gives a BRMIX warning, as it starts from neutral atoms. Every run is a single point at a structure that r²SCAN relaxed in our DFT code, in a cell that a learned potential had quenched. A defect's structure is a minimum from a search about one site. It needn't be the lowest there, nor its charge the stable one. The cell has one defect for about 100 O, and a uniform background cancels any charge. Its O are matched to the perfect film's by the least movement, which also names any vacant site, and a distance from the defect is from the nearest of that site and its H. r²SCAN and LAK are meta-GGAs, and HSE06 is a screened hybrid. A hyperfine coupling, as ESR or ENDOR sees it, is between the cell's one unpaired electron and a nucleus, with the atoms at rest, scalar relativity and no spin–orbit coupling. It has an isotropic (Fermi contact) part and a dipolar one, and its principal values include both. The core's polarisation is included for O, and left out for the metals. The nuclear g-factors are 5.586 for ¹H, −0.758 for ¹⁷O, 1.231 for ¹¹⁵In, 1.344 for ⁶⁹Ga and 0.350 for ⁶⁷Zn, from PySCF's table. An atom's spin is that within its own sphere, so the atoms' spins add up to less than one, and H's small sphere holds only about 37% of a neutral H atom's. The spread is the share of the atoms over which the spin lies, by the participation ratio of their spins' sizes. The pattern's standard deviation is that in field of all the ESR lines together, resolved splittings included, from the couplings of all the cell's In, Ga and H, taken as those isotopes, over all directions, at a g of 2 and in a much greater field. It isn't one line's width, and where one nucleus gives most of it, ESR may see separate lines. In, Ga and Zn count as bonded to O within 2.65, 2.35 and 2.5 Å, and to H within 2.45, 2.2 and 2.25, and H to O within 1.3.", "film's_making": "The film is modelled by 7 cubic, periodic and stoichiometric cells of 153 atoms, with no surface and no hydrogen of their own. A learned potential cooled each from a melt, at 30 K/ps from 1,900 to 700 K, at no pressure. Most compositions were cooled more slowly, but those like this one then tend to crystallise. 3 more of this film's cells were dropped for beginning to crystallise. r²SCAN relaxed the cells to zero pressure, though a cube keeps a shear stress of about 1 GPa, and aged them: it put a vacancy (neutral, and +2) or a proton at each O, or a hydride beside each metal atom, relaxed, undid that and relaxed again, and kept any form that was over 0.04 eV lower with no O–O or metal–metal bond. A wider search can still find lower ones. A sputtered or ALD film isn't made so, and its structure may differ.", "known_errors": "Such a form is almost never the stable one, and many sites have none. Of about 2,100, 99% lay over the mean of the two neighbouring charges in HSE06, and a neutral H atom by 1.7 to 3.2 eV. In eight small radicals in r²SCAN, each element's largest principal values were on average within 3% of those of PySCF with all electrons. In another, whose spin lies in a p orbital of O, r²SCAN's isotropic part there was 50% too large, and HSE06's 4%. At a Zn with spin in its d shell, the core's term that is left out can exceed the isotropic coupling. In six defects' cells in r²SCAN, four k-points moved the largest isotropic coupling by at most 3%, though in three the gap closed, so a larger cell, which wasn't tried, might not hold the electron so. LAK's and HSE06's values are at r²SCAN's structure, and would differ at their own. No second code has repeated a film.", "lab_check": "Against the largest principal values at ten nuclei, of interstitial Zn in ZnSe, H in CaF₂, muonium in MgO and the radicals ZnH, GaO and InO, HSE06's median miss was 5%, with eight within 30%, which passes our bars of 15% and three quarters. r²SCAN's was 5%, and LAK's 6%. But the only Ga and In among them, in GaO and InO, were 46 and 68% too small in HSE06, 30 and 44% in r²SCAN, and 10 and 12% in LAK. We found no measured coupling of a vacancy, or in a film.", "series": "Hyperfine couplings: oxygen vacancies in amorphous In–Zn oxide (In:Zn = 1:3)", "cell": {"name": "cell 3, site 128", "atoms_with_no_defect": "In18 Zn54 O81", "side_Å": 12.39, "film's_density_g/cm³": 6.03}, "charge": "+1", "metals_about_the_vacant_site_in_the_perfect_film": "InZn3", "atoms_within_4_Å_of_the_defect_or_described_below,_by_their_numbers_in_this_cell,_xyz_in_Å": "the vacant site: 0.00 0.00 0.00; Zn 44: 1.76 -0.60 -0.40; Zn 65: 0.53 1.79 0.52; Zn 64: -1.03 -1.80 1.39; In 5: -1.00 0.80 -2.30; O 117: -0.86 1.64 2.08; O 125: 0.49 2.07 -1.81; O 81: -0.28 -1.18 -2.55; O 140: -2.48 1.13 -0.86; O 73: 0.60 -2.13 2.23; O 113: 1.64 -2.61 -0.71; In 11: -2.77 1.12 1.31; O 149: 2.59 -0.22 -2.11; O 142: 3.04 -0.99 1.06; O 135: -2.73 -1.04 1.69; O 98: 2.25 2.14 1.43; In 15: -0.21 -3.16 -1.65; O 90: -1.24 -3.35 0.26; O 109: 0.27 3.81 0.35; Zn 71: 1.40 -0.71 -3.62; In 9: -1.08 3.98 2.04", "about_this_form": ["In r²SCAN this form's highest filled level lies over the conduction edge or within 0.6 eV of it, so in a larger cell the band may take its electrons."], "electrons": "one more than O²⁻, OH⁻, H⁻ and H₂ need", "spin's_spread": {"r²SCAN": 0.108, "LAK": 0.09, "HSE06": 0.078}, "atom_with_the_most_spin_in_its_sphere": {"r²SCAN": "Zn 44", "LAK": "Zn 44", "HSE06": "Zn 44"}, "nuclei,_which_are_any_H_and_the_atoms_with_the_most_spin_or_contact_density": [{"nucleus": "⁶⁷Zn of atom 44", "neighbours": "O at 1.94, 1.98 and 2.04 Å; nearest metal Zn at 2.82 Å", "from_the_defect_Å": 1.9, "in_the_perfect_film": "O at 1.96, 1.96, 1.99 and 2.04 Å; nearest metal Zn at 2.80 Å", "moved_from_there_Å": 0.11, "spin_in_s,_p_and_d": {"r²SCAN": "0.049 0.043 0.002", "LAK": "0.055 0.049 0.001", "HSE06": "0.056 0.046 0.002"}, "isotropic_coupling_MHz": {"r²SCAN": 224, "LAK": 238, "HSE06": 244}, "principal_values_MHz": {"r²SCAN": [215, 218, 238], "LAK": [228, 231, 255], "HSE06": [235, 237, 260]}}, {"nucleus": "⁶⁷Zn of atom 65", "neighbours": "O at 1.98, 2.04, 2.09 and 2.35 Å; nearest metal Zn at 2.76 Å", "from_the_defect_Å": 1.94, "in_the_perfect_film": "O at 1.94, 1.95, 2.00 and 2.02 Å; nearest metal Zn at 2.86 Å", "moved_from_there_Å": 0.48, "spin_in_s,_p_and_d": {"r²SCAN": "0.042 0.029 0.002", "LAK": "0.045 0.032 0.002", "HSE06": "0.048 0.032 0.003"}, "isotropic_coupling_MHz": {"r²SCAN": 192, "LAK": 196, "HSE06": 212}, "principal_values_MHz": {"r²SCAN": [186, 187, 203], "LAK": [189, 190, 209], "HSE06": [205, 206, 224]}}, {"nucleus": "¹⁷O of atom 125", "neighbours_(and_how_many_O_each_metal_has)": "In at 2.02 Å (4 O), Zn at 2.03 Å (4 O), Zn at 2.03 Å (4 O), Zn at 2.35 Å (4 O)", "from_the_defect_Å": 2.79, "in_the_perfect_film": "Zn at 1.96 Å (4 O), Zn at 2.01 Å (4 O), In at 2.03 Å (5 O), Zn at 2.43 Å (5 O)", "moved_from_there_Å": 1.12, "spin_in_s,_p_and_d": {"r²SCAN": "0.007 0.035 0.000", "LAK": "0.007 0.041 0.000", "HSE06": "0.008 0.035 0.000"}, "isotropic_coupling_MHz": {"r²SCAN": -60.3, "LAK": -62.9, "HSE06": -68.1}, "principal_values_MHz": {"r²SCAN": [-53.0, -53.4, -74.6], "LAK": [-55.2, -55.5, -77.8], "HSE06": [-59.9, -60.8, -83.7]}}, {"nucleus": "¹⁷O of atom 98", "neighbours_(and_how_many_O_each_metal_has)": "Zn at 1.91 Å (4 O), Zn at 1.98 Å (4 O), Zn at 1.99 Å (5 O), Zn at 2.05 Å (5 O)", "from_the_defect_Å": 3.42, "in_the_perfect_film": "Zn at 1.91 Å (4 O), Zn at 1.95 Å (5 O), Zn at 1.95 Å (4 O), Zn at 2.07 Å (5 O)", "moved_from_there_Å": 0.12, "spin_in_s,_p_and_d": {"r²SCAN": "0.004 0.030 0.000", "LAK": "0.004 0.033 0.000", "HSE06": "0.004 0.028 0.000"}, "isotropic_coupling_MHz": {"r²SCAN": -33.4, "LAK": -34.8, "HSE06": -35.1}, "principal_values_MHz": {"r²SCAN": [-27.5, -27.5, -45.1], "LAK": [-28.8, -28.9, -46.8], "HSE06": [-29.1, -29.4, -46.8]}}, {"nucleus": "¹¹⁵In of atom 9", "neighbours": "O at 2.14, 2.17, 2.17, 2.23, 2.30 and 2.35 Å; nearest metal Zn at 3.06 Å", "from_the_defect_Å": 4.6, "in_the_perfect_film": "O at 2.13, 2.16, 2.22, 2.24, 2.29 and 2.32 Å; nearest metal Zn at 3.01 Å", "moved_from_there_Å": 0.11, "spin_in_s,_p_and_d": {"r²SCAN": "0.003 0.000 0.000", "LAK": "0.002 0.000 0.000", "HSE06": "0.003 0.000 0.000"}, "isotropic_coupling_MHz": {"r²SCAN": 80.1, "LAK": 59.3, "HSE06": 69.9}, "principal_values_MHz": {"r²SCAN": [79.4, 79.6, 81.2], "LAK": [58.5, 58.8, 60.6], "HSE06": [69.1, 69.4, 71.1]}}, {"nucleus": "¹¹⁵In of atom 5", "neighbours": "O at 2.02, 2.08, 2.10 and 2.12 Å; nearest metal Zn at 2.88 Å", "from_the_defect_Å": 2.63, "in_the_perfect_film": "O at 2.03, 2.10, 2.14, 2.19 and 2.24 Å; nearest metal Zn at 2.90 Å", "moved_from_there_Å": 0.49, "spin_in_s,_p_and_d": {"r²SCAN": "0.003 -0.002 0.001", "LAK": "0.002 -0.003 0.001", "HSE06": "0.004 -0.001 0.001"}, "isotropic_coupling_MHz": {"r²SCAN": 93, "LAK": 54, "HSE06": 104}, "principal_values_MHz": {"r²SCAN": [92, 93, 95], "LAK": [53, 53, 56], "HSE06": [102, 103, 107]}}], "ESR_pattern's_standard_deviation_mT": {"whole": {"r²SCAN": 19.5, "LAK": 12.7, "HSE06": 16.8}, "without_the_nucleus_that_adds_most": {"r²SCAN": 17.0, "LAK": 11.1, "HSE06": 13.0}}, "run_times": ["r²SCAN single point with spin, and hyperfine couplings, in VASP (152 atoms): 1,393 s on 16 vCPUs (AMD EPYC).", "LAK single point with spin, and hyperfine couplings, in VASP (152 atoms): 1,267 s on 16 vCPUs (AMD EPYC).", "HSE06 single point with spin, and hyperfine couplings, in VASP (152 atoms): 3,001 s on 32 vCPUs (AMD EPYC)."]}